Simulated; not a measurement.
{"formula": "Cs2KLaF6", "space_group": "P2_1/c", "property": "band gap", "method": {"name": "HSE06, without phonons or spin–orbit coupling, but for the values that name the coupling", "program": "dft"}, "structure": {"cell": {"a": 6.844, "b": 6.866, "c": 11.821, "beta": 125.24}, "sites": [["Cs", "4e", 0.2415, 0.0298, 0.7491], ["K", "2a", 0, 0, 0], ["La", "2d", 0.5, 0, 0.5], ["F", "4e", 0.1971, 0.2031, 0.4642], ["F", "4e", 0.2575, 0.733, 0.4589], ["F", "4e", 0.3369, 0.0223, 0.265]], "relaxed_in": "r²SCAN", "starting_structure": "a calculated one from the Alexandria database"}, "values": {"band_gap_eV": 8.36, "gap_type": "direct", "valence_top_at": "Γ", "conduction_bottom_at": "Γ", "least_direct_gap_eV": 8.36, "band_gap_with_spin_orbit_eV": 8.31}, "ground_state": {"method": "r²SCAN", "program": "dft", "energy_above_hull_meV_per_atom": 20, "band_gap_eV": 7.15, "magnetic_order": "none"}, "notes_on_the_results": {"notes": ["The gap with spin–orbit coupling is HSE06's, less the 0.05 eV that the coupling takes from the gap in r²SCAN on this structure."], "on_the_method": {"known_error": "In our tests on 19 halides to which it gave over 6 eV, HSE06 was 2 eV narrower than the measured gap on average."}}, "run_times": {"this_property": ["HSE06 single point with band energies (20 atoms, 12 k-points, bands at 6 k-points): 15 s on 16 vCPUs (AMD EPYC).", "r²SCAN+SOC single point with band energies (20 atoms, 24 k-points, with a search for the band edges over many further k-points): 25 s on 16 vCPUs (AMD EPYC).", "Together these used 11 vCPU-minutes.", "Of these, the runs added for a study of the band edges with spin–orbit coupling (methods run: r²SCAN+SOC) used 6.7 vCPU-minutes.", "A calculation may also rest on runs that weren't added for it."]}}